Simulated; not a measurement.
{"material": "amorphous Si₅₀B₃₀K₂₀ oxide", "nominal_atomic_percent": {"B": 11.76, "K": 7.84, "O": 60.78, "Si": 19.61}, "how_its_cells_were_made": "The learned potential PET-MAD-S 1.6 cooled 6 melts of about 102 atoms (starting temperature 3900 to 4300 K) at 110 to 120 K/ps, with its pressure corrected to DFT's, to 45% of their starting temperature, and then to 300 K in a few ps. VASP, in r²SCAN+rVV10 without spin, then relaxed each glass's atoms and volume at 0 K. Springs kept the hot anions from pairing. So fast a quench leaves more disorder than a real glass has, and the composition may really crystallise or unmix.", "cell": "Number 5 of 6. One cell's values scatter about the glass's.", "atoms_in_the_cell": {"B": 12, "K": 8, "O": 62, "Si": 20}, "structure": {"method": "A learned potential's quench, last relaxed in r²SCAN+rVV10 by our DFT code.", "cubic_cell_side_angstrom": 11.32, "positions_angstrom": {"B": [[6.69, 5.88, 5.28], [6.24, 10.37, 4.38], [11.13, 7.87, 8.93], [3.14, 4.55, 10.92], [3.89, 0.05, 7.14], [2.43, 7.25, 2.92], [4.28, 5.88, 5.98], [3.85, 2.34, 10.05], [4.22, 7.83, 1.35], [0.94, 0.83, 3.97], [8.06, 5.48, 11.26], [10.17, 1.1, 9.0]], "K": [[7.08, 2.32, 0.12], [0.69, 10.71, 7.33], [7.76, 7.55, 2.58], [4.42, 4.53, 2.64], [7.93, 8.76, 9.77], [3.38, 9.79, 4.37], [5.32, 11.0, 1.25], [7.46, 1.01, 7.01]], "O": [[10.29, 1.24, 1.82], [10.89, 10.24, 0.7], [4.36, 6.3, 7.29], [3.69, 8.15, 9.08], [3.18, 10.34, 6.79], [5.75, 6.75, 9.63], [6.67, 5.12, 0.15], [1.4, 0.69, 0.61], [3.03, 5.67, 5.45], [10.58, 8.78, 9.82], [4.23, 2.51, 4.53], [3.51, 1.41, 6.83], [6.94, 7.32, 5.13], [11.0, 8.16, 7.6], [0.08, 5.24, 0.62], [9.64, 6.04, 6.95], [3.96, 5.68, 0.04], [2.13, 4.93, 9.96], [10.92, 4.36, 9.13], [1.98, 3.31, 5.72], [3.7, 7.7, 2.65], [5.46, 7.34, 1.01], [0.37, 2.84, 11.09], [8.44, 4.17, 8.42], [0.37, 3.39, 2.38], [10.51, 7.79, 5.13], [6.8, 9.92, 5.6], [6.63, 10.91, 10.1], [1.36, 5.21, 7.45], [8.53, 8.46, 6.88], [6.16, 9.69, 3.27], [4.08, 3.61, 10.37], [2.49, 3.96, 0.82], [8.92, 3.72, 5.86], [11.2, 1.67, 4.22], [5.63, 0.32, 4.57], [5.28, 5.64, 5.11], [6.01, 8.3, 7.54], [2.11, 0.91, 4.65], [1.9, 6.29, 2.11], [0.54, 5.48, 4.97], [4.96, 1.56, 9.94], [7.44, 5.14, 4.19], [8.84, 4.33, 10.96], [1.63, 7.72, 3.95], [0.45, 7.89, 0.74], [0.47, 6.8, 9.38], [1.64, 9.46, 10.3], [7.09, 5.44, 6.61], [8.48, 6.7, 0.08], [9.14, 3.18, 3.3], [6.92, 2.56, 4.67], [5.68, 1.99, 2.37], [2.59, 1.8, 9.85], [3.51, 8.59, 0.48], [10.76, 6.67, 2.84], [5.09, 11.3, 7.87], [9.49, 2.15, 9.68], [0.17, 0.81, 9.52], [9.71, 0.43, 7.99], [3.99, 10.53, 10.17], [0.85, 11.16, 2.99]], "Si": [[1.71, 4.89, 5.94], [1.16, 1.55, 10.54], [8.53, 4.85, 6.97], [9.86, 7.59, 6.61], [9.5, 3.76, 9.6], [7.01, 8.47, 6.25], [0.25, 9.12, 11.07], [0.17, 0.17, 1.52], [0.92, 5.28, 9.01], [10.51, 2.43, 2.94], [0.38, 6.52, 1.51], [4.94, 7.37, 8.35], [3.24, 9.14, 10.28], [5.47, 6.16, 11.13], [0.21, 6.89, 4.26], [2.98, 2.06, 5.47], [0.89, 3.86, 0.9], [5.63, 1.83, 3.93], [8.08, 3.67, 4.46], [5.26, 0.02, 9.48]]}}, "density": {"method": "The volume that VASP's r²SCAN+rVV10 gave after the learned potential's quench.", "known_error": "It was 4% from the measured density (root mean square) in 45 oxide glasses and dense films.", "g_per_cm3": 2.29}, "thermal_conductivity": {"method": "Calculated by the harmonic theory of Allen and Feldman, in r²SCAN+rVV10 without spin, by our plane-wave PAW DFT code. That relaxed the cell's atoms again at its volume, to 0.003 eV/Å, and found its force constants by perturbation theory, at 500 eV and Γ. They were interpolated to 4×4×4 wavevectors, with the long-ranged forces of the Born charges. A mode's diffusivity sums its couplings to the others by the heat flux, and we gave that sum's delta function a Gaussian's standard deviation of 1.5 meV, which is four spacings of the lower half of the modes. The modes have Bose–Einstein statistics, and the structure is frozen at every temperature. Anharmonicity, the long free paths of sound waves, any electrons' heat and a film's interfaces are left out.", "known_error": "It usually reads low, and it failed its check on films. For about 55 bulk oxide glasses at room temperature, it gave a median 0.8 of the measured value, and 0.65 to 1.1 for eight in ten. About a quarter of those were measured as diffusivities, which we multiplied by our own heat capacities. For 19 oxide and nitride films the median was 0.8 too, but that range was 0.5 to 1.6, and it predicted the changes between one laboratory's films no better than assuming none. In–Zn and In–Ga–Zn oxides read 0.45 to 0.75, and no oxide of Hf or Zr could be checked. Other temperatures are nearly unchecked, and the cold values can be much lower still, as Si₃N₄'s was at 100 K.", "at_300_k_w_per_m_k": 0.706, "along_x_y_and_z_at_300_k_w_per_m_k": [0.716, 0.674, 0.729], "by_temperature_w_per_m_k": {"100 K": 0.381, "150 K": 0.505, "200 K": 0.592, "250 K": 0.657, "300 K": 0.706, "400 K": 0.777, "500 K": 0.823, "600 K": 0.854}}, "dielectric_response": {"method": "Perturbation theory in r²SCAN+rVV10 by our DFT code, on a shifted 2×2×2 mesh, with the ions' part from the harmonic modes at Γ. One soft mode can dominate that part in a cell.", "known_error": "These weren't themselves checked against measurements. In 356 oxide cells both constants were a median 2% above those of a method in VASP, whose static constant erred by about 25% against measured oxides. That one was 1.6 to 1.8 times too high for five of nine films with much La or Zr, and only 0.4 to 0.6 of the four highest measured constants, those of Nb₂O₅, SrTa₂O₆, LaLuO₃ and a bismuth borate.", "electronic_dielectric_constant": 2.23, "static_dielectric_constant": 4.95, "mean_born_charges_e": {"B": 2.15, "K": 1.18, "O": -1.6, "Si": 3.18}}, "run_times": ["r²SCAN+rVV10 relaxation, perturbation theory with a field and Allen–Feldman sums in our DFT code (102 atoms): 479 s on 16 vCPUs (AMD EPYC)."]}